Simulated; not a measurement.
{"formula": "BaCaSn", "space_group": "P6_3mc", "property": "effective masses", "method": {"name": "r²SCAN without spin–orbit coupling or phonons, as the bare bands' conductivity masses, averaged over each edge's carriers at 300 K", "program": "The DFT code and BoltzTraP2 26.3.1", "known_error": "In our tests against HSE06 with spin–orbit coupling, r²SCAN's mean masses were 8% off for the electrons of 12 semiconductors and 13% off for the holes of nine, which were mostly too light."}, "notes": ["A carrier's mass is the harmonic mean over directions.", "The distance to the next band is the least at one k-point, among the states within 0.1 eV of the edge.", "Spin–orbit coupling on its heavy atoms can change the masses markedly.", "Coordinates of k are in the reciprocal axes of the conventional cell."], "caution": "The crystal's structure or ground state is in some doubt; see the notes after the results.", "structure": {"cell": {"a": 5.523, "c": 8.543}, "sites": [["Ba", "2a", 0, 0, 0], ["Ca", "2b", "1/3", "2/3", 0.2271], ["Sn", "2b", "1/3", "2/3", 0.7838]], "relaxed_in": "r²SCAN", "starting_structure": "a calculated one from the Open Quantum Materials Database"}, "values": {"electron_mass_mₑ": 0.26, "electron_masses_by_direction_mₑ": {"in the ab plane": 0.22, "along c": 0.43}, "electron_density_of_states_mass_mₑ": 0.65, "effective_density_of_conduction_states_at_300_K_per_cm3": 1.3e+19, "conduction_bottom_at": "M", "distance_to_the_next_conduction_band_eV": 1.34, "hole_mass_mₑ": 0.59, "hole_masses_by_direction_mₑ": {"in the ab plane": 1.2, "along c": 0.29}, "hole_density_of_states_mass_mₑ": 1.7, "effective_density_of_valence_states_at_300_K_per_cm3": 5.4e+19, "valence_top_at": "near k = (0.1, 0, 0)", "distance_to_the_next_valence_band_eV": 0.21}, "ground_state": {"method": "r²SCAN", "program": "dft", "energy_above_hull_meV_per_atom": 93, "magnetic_order": "none"}, "notes_on_the_results": {"notes": ["The remaining notes are on the crystal's structure and ground state.", "The crystal lies 93 meV per atom above another structure of this formula, one from the Materials Project in space group Pnma.", "In r²SCAN, a gap as narrow as this crystal's is often half the real one, or less."]}, "run_times": {"this_property": ["r²SCAN single point with band energies, 3 runs (6 atoms, 144 k-points): from 12 s (bands at 1 k-point) to 21 s (bands at 113 k-points) on 4 vCPUs (Intel Xeon), summing to 48 s.", "r²SCAN single point with band energies, 4 runs (6 atoms, 144 k-points): from 8 s (bands at 185 k-points) to 15 s (bands at 179 k-points) on 16 vCPUs (Intel Xeon), summing to 51 s.", "BoltzTraP2, band interpolation and Boltzmann transport (6 atoms, 4 bands, 471 irreducible k-points): 21 s on 4 vCPUs (AMD EPYC).", "Together these used 18 vCPU-minutes."]}}